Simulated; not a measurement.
{"formula": "Cd2GeSiAs4", "space_group": "I-4", "property": "pair of antisites", "of": {"defect": "Ge and Si on each other's sites", "charge": 0}, "method": {"name": "r²SCAN+rVV10 supercell, relaxed in a fixed cell", "program": "dft", "known_error": "It wasn't checked against measurement; in our tests larger cells changed it by up to 0.52 eV, and may change it by more where the two atoms aren't neighbours or leave their sites."}, "notes": ["Two nearby atoms of unlike elements, from among As, Cd, Ge and Si, were exchanged in a supercell of 64 atoms that repeats every 11.9 Å, and all atoms were relaxed in the fixed cell.", "Only the neutral defect was calculated, though in a crystal with a gap a charged one may cost less.", "An element's sites are numbered in the order in which the structure lists them."], "caution": "The crystal's structure or ground state is in some doubt; see the notes after the results.", "structure": {"cell": {"a": 5.927, "c": 11.061}, "sites": [["Cd", "2a", 0, 0, 0], ["Cd", "2c", 0, 0.5, 0.25], ["Ge", "2b", 0, 0, 0.5], ["Si", "2d", 0, 0.5, 0.75], ["As", "8g", 0.2158, 0.2557, 0.6278]], "relaxed_in": "r²SCAN+rVV10", "starting_structure": "a calculated one from the Open Quantum Materials Database"}, "values": {"energy_to_exchange_two_nearby_atoms_eV": 0.02}, "ground_state": {"method": "r²SCAN+rVV10", "program": "dft", "energy_above_hull_meV_per_atom": 0, "magnetic_order": "none"}, "notes_on_the_results": {"notes": ["The cheapest pair is Ge–Si (4.05 Å), whose exchange takes 0.02 eV.", "The mean distance to the atoms that were nearest to each site goes from 2.44 to 2.36 Å with Si on Ge's site (4 As) and from 2.36 to 2.43 Å with Ge on Si's site (4 As).", "The crystal's gap in r²SCAN+rVV10 is 0.65 eV, and the swap leaves no level deep in it, and no free electrons or holes.", "A learned potential (PET-OMat) gave DFT its first guess, and found no other low minimum by pushing the atoms around this pair, leaving aside any in which it goes back. Further pairs were relaxed only with that potential, which puts Cd1–Ge (4.19 Å), As–Ge (2.44 Å), Cd2–Ge (4.05 Å) and 5 more higher, though it can misrank them.", "The remaining notes are on the crystal's structure and ground state.", "At its size, the gap in r²SCAN+rVV10 is typically 20 to 40% too narrow, by our tests, and can be under half the real one."]}, "run_times": {"this_property": ["The learned potential PET-OMat, relaxations of a supercell with an antisite pair (64 atoms, 9 defect positions): 34 s on 16 vCPUs (Intel Xeon).", "r²SCAN+rVV10 relaxation in a fixed cell, 2 runs (64 atoms, 9 k-points, 4 steps): 58 s to 1.7 min each on 16 vCPUs (Intel Xeon).", "r²SCAN+rVV10 single point, 3 runs (64 atoms): from 1.9 min (9 k-points, spin-polarised) to 2.0 min (32 k-points) on 16 vCPUs (Intel Xeon), summing to 6.0 min.", "r²SCAN+rVV10 single point (8 atoms, 72 k-points): 12 s on 4 vCPUs (Intel Xeon 6975P-C).", "Together these used 2.5 vCPU-hours.", "Its runs, timed or not, include those on the perfect crystal."]}}